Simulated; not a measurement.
{"formula": "Ba2FeInO6", "space_group": "P4/mmm", "property": "electric field gradients and quadrupole couplings", "method": {"name": "r²SCAN+U (U = 2.5 eV on Fe)", "program": "dft", "known_error": "In our tests on 74 crystals, none a known magnet or with a U, 83 quadrupole couplings lay typically 10% from the measured ones, but small ones can be far off, and in four salts with nearly degenerate d orbitals Fe's Mössbauer splittings were mostly 1.6 to 3 times too large."}, "notes": ["The gradients are for atoms at rest. Vzz is the tensor's principal value of largest size. A coupling is the size of eQVzz/h, for the isotope's tabulated quadrupole moment Q (Stone, IAEA, INDC(NDS)-0833, 2021). A site's number counts its element's sites in the structure's order.", "Spin–orbit coupling is left out, which can move the gradients at and beside In. In our tests it moved some heavy elements' by next to nothing, and Bi's in Bi₂Se₃ by over half.", "The gradients are those of the magnetic state, whose order, uneven filling of the orbitals or slight distortion can give a site a gradient or an asymmetry that the structure's symmetry forbids. Where it makes a site's atoms differ, the largest is given. An NQR line leaves out the hyperfine field of that order, which would split it.", "The remaining notes are on the crystal's structure and ground state.", "r²SCAN+U can choose the wrong magnetic order, or give one to a crystal that really has none."], "caution": "Some of these results are doubtful; see the notes after them.", "structure": {"cell": {"a": 4.101, "c": 8.17}, "sites": [["Ba", "2g", 0, 0, 0.2425], ["Fe", "1c", 0.5, 0.5, 0], ["In", "1d", 0.5, 0.5, 0.5], ["O", "2e", 0, 0.5, 0.5], ["O", "2f", 0, 0.5, 0], ["O", "2h", 0.5, 0.5, 0.2224]], "relaxed_in": "r²SCAN+U (U = 2.5 eV on Fe)", "starting_structure": "a calculated one from the Alexandria database"}, "values": {"sites": {"Ba": {"Vzz_1e21_V_per_m2": -1.4, "asymmetry": 0.0, "isotope": "137Ba", "quadrupole_coupling_size_MHz": 7.97, "highest_NQR_line_MHz": 3.98}, "Fe": {"Vzz_1e21_V_per_m2": -11.3, "asymmetry": 0.0}, "In": {"Vzz_1e21_V_per_m2": 17.1, "asymmetry": 0.0, "Vzz_axis": "along c (towards a neighbouring O)", "isotope": "115In", "quadrupole_coupling_size_MHz": 319, "highest_NQR_line_MHz": 53.2}, "O1": {"Vzz_1e21_V_per_m2": 10.7, "asymmetry": 0.03, "isotope": "17O", "quadrupole_coupling_size_MHz": 6.6, "highest_NQR_line_MHz": 1.98}, "O2": {"Vzz_1e21_V_per_m2": 15.4, "asymmetry": 0.05, "isotope": "17O", "quadrupole_coupling_size_MHz": 9.5, "highest_NQR_line_MHz": 2.85}, "O3": {"Vzz_1e21_V_per_m2": 9.06, "asymmetry": 0.0, "isotope": "17O", "quadrupole_coupling_size_MHz": 5.61, "highest_NQR_line_MHz": 1.68}}}, "ground_state": {"method": "r²SCAN+U", "program": "dft", "energy_above_hull_meV_per_atom": 72, "magnetic_order": "ferromagnetic", "kind_of_order_is_decided_in_this_method": false}, "notes_on_the_results": {"notes": ["By Löwdin's projections, In's p orbital along the axis of Vzz holds 0.41 electrons, and the two across it 0.43 each on average. These counts move charge from anions to cations, so they compare only between sites with like neighbours, and to about 0.03 electron. In our tests an imbalance of under 0.2 electron followed the gradient poorly.", "At Ba, Fe, O1, O2 and O3, a coarser mesh of k-points may change the gradient by up to a quarter, or by 0.04 × 10²¹ V/m² where it is small.", "The remaining notes are on the crystal's structure and ground state.", "The magnetic order is undecided, since the lowest states are too close to rank with confidence.", "The electrons with a U may settle in several states, and this is the lowest that a search found in this cell.", "The crystal comes out as a metal with its U, which suits insulators: a U favours moments, and an order of charges or orbitals that would open a gap can be missed."]}, "run_times": {"this_property": ["r²SCAN+U single point with electric field gradients, 2 runs (10 atoms, spin-polarised): 29 s (1,352 k-points) and 52 s (2,744 k-points) on 16 vCPUs (AMD EPYC).", "r²SCAN+U single point (10 atoms, 648 k-points, spin-polarised): 51 s on 4 vCPUs (AMD EPYC).", "Together these used 25 vCPU-minutes."]}}